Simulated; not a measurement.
{"formula": "Ca2TiNbN4", "space_group": "P2/m", "property": "optical response and colour of a metal", "method": {"name": "r²SCAN", "program": "dft", "known_error": "In our tests on 21 metals, its reflectance near 633 nm missed the measured one by 4 percentage points in the median, but by 19 to 28 in copper, TiN and AuAl₂, and in an earlier test by 38 in VN."}, "notes": ["The spectrum is that of independent particles, without local fields or spin–orbit coupling. The free electrons' damping isn't calculated, but taken as 0.1 eV. The transitions between bands are smeared by 0.1 eV, and their lifetimes, which would smooth peaks and dips, are left out.", "A reflectance is a flat surface's at normal incidence, and the colour is that of its mirror reflection in daylight. They and ε are means over polarisations. The film is free-standing and has that mean ε, and the sunlight is AM1.5G. The sphere is far smaller than the wavelength, and a value for a range is a mean over photon energy.", "The lowest plasmon is taken as the first energy at which ε₁ rises through zero with an ε₂ under 2, or under 5 if that zero is sharp. The strongest peak of energy loss can lie far higher."], "structure": {"cell": {"a": 5.449, "b": 3.152, "c": 5.791, "beta": 108.24}, "sites": [["Ca", "1a", 0, 0, 0], ["Ca", "1e", 0.5, 0.5, 0], ["Ti", "1f", 0, 0.5, 0.5], ["Nb", "1g", 0.5, 0, 0.5], ["N", "2m", 0.236, 0, 0.7073], ["N", "2n", 0.2615, 0.5, 0.2887]], "relaxed_in": "r²SCAN", "starting_structure": "a calculated one from the Alexandria database"}, "values": {"unscreened_plasma_energy_of_free_electrons_eV": 4.09, "least_unscreened_plasma_energy_over_polarisations_eV": 3.73, "polarisation_of_plasmon_and_onset": "in the direction in which the crystal conducts best", "lowest_plasmon_eV": 1.32, "interband_onset_eV": null, "width_of_clear_window_above_plasmon_eV": 0.41, "reflectance_percent": {"450 nm": 33, "550 nm": 31, "633 nm": 24, "650 nm": 23}, "permittivity_at_633_nm": {"ε1": 8.3, "ε2": 2.3}, "interband_ε2": {"0.5 eV": 3.2, "0.75 eV": 0.76, "1 eV": 0.23, "1.25 eV": 0.25, "1.5 eV": 0.55, "2 eV": 2.4, "3 eV": 9.0, "5 eV": 5.0}, "colour_CIELAB": {"L*": 62, "a*": -5, "b*": -4, "C*": 7}, "sunlight_absorbed_by_an_opaque_piece_percent": 61, "daylight_through_a_10_nm_film_percent": 54, "width_of_hyperbolic_range_eV": 0.0, "absorption_of_a_small_sphere_in_water_um2_per_um3": {"400 to 700 nm": 9.1, "700 to 1350 nm": 17}, "mean_interband_ε2_from_800_to_2500_nm": 0.73}, "ground_state": {"method": "r²SCAN", "program": "dft", "energy_above_hull_meV_per_atom": 38, "magnetic_order": "none"}, "notes_on_the_results": {"notes": ["The free electrons' plasma energy is 4.09 eV (4.3 along b, 4.2 at 4° from a and 3.7 nearly perpendicular to the ab plane). The plasmon is given for light polarised in the direction in which the crystal conducts best. With the transitions between bands, the lowest plasmon lies at 1.32 eV, where that polarisation's ε₁ rises through zero and ε₂, with the free electrons' part, is 1.4.", "Up to 8 eV, the mean ε₂ of the transitions between bands has local peaks of 9.0 at 3.0 eV and 8.5 at 5.9 eV. For light polarised in the direction in which the crystal conducts best, the ε₂ of the transitions between bands is already over 1 at 0.3 eV, the lowest energy that is looked at, so no onset is given. But it falls under 1 higher up. Counting only energies below 5 eV, it stays there longest from 0.40 eV, and that stretch ends at 1.73 eV. It stays under 1 from the plasmon up to 1.73 eV, which is a clear window of 0.41 eV.", "At 633 nm, by axis, ε is 6.1 + 0.33i perpendicular to the ab plane, 8.9 + 3.2i along b and 10 + 3.3i along a. Depending on the polarisation, the reflectance runs from 18 to 29%, a contrast of 11 points.", "Between 0.5 and 5 eV, a small sphere of it in water absorbs with its most prominent peak at 1.13 eV, where its cross-section for each volume is 83 μm² per μm³ and ε is −3.2 + 1.1i for the polarisation that absorbs most. The sphere's plasmon needs ε₁ near −3.5 and a small ε₂.", "From 7.25 eV to 8 eV, the highest that is looked at, ε₁ is negative for one polarisation and positive for another, and that is the widest of several such stretches. But to count as hyperbolic it has to be larger in size than ε₂ in both, and no such range is 0.05 eV wide. Within that stretch it comes nearest at 7.58 eV, where ε is −1.6 + 7.9i along b and 1.6 + 8.0i at 11° from c."]}, "run_times": {"this_property": ["r²SCAN single point with independent-particle optics (8 atoms, 616 k-points, 308-point k-mesh for the optics, 86 bands, k·p interpolation between the k-points): 54 s on 4 vCPUs (AMD EPYC)."]}}